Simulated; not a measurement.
{"formula": "Y3Si3O10F", "space_group": "P2_1/c", "property": "refractive index and optical absorption", "method": {"name": "r²SCAN by independent particles, moved to HSE06's gap, without excitons, local fields, phonons or spin–orbit coupling", "program": "dft", "known_error": "In our tests on 54 crystals with direct gaps over 1.2 eV, it missed the refractive index measured below the gap by 3% on average, while Abbe numbers were about a quarter too high, and absorption near the edge was often only half the measured."}, "notes": ["The onsets share the error of HSE06's gap. In our tests on 19 crystals other than halides to which it gave over 6 eV, HSE06 missed the measured gap, mostly an edge of absorption, by 0.65 eV on average, and was usually too narrow.", "The remaining notes are on the crystal's structure and ground state.", "The gap in r²SCAN is typically 20 to 30% too narrow, by our tests."], "values": {"refractive_index_at_long_wavelengths": 1.71, "electronic_permittivity": 2.94, "refractive_index_at_589_nm": 1.73, "refractive_index_at_589_nm_by_polarisation": {"along b": 1.71, "at 5° from a": 1.73, "nearly perpendicular to the ab plane": 1.74}, "birefringence_at_long_wavelengths": 0.032, "birefringence_at_589_nm": 0.034, "abbe_number": 67, "onset_of_direct_absorption_at_1_per_μm_eV": 7.41, "onset_above_band_gap_eV": 0.36, "onset_of_direct_absorption_at_10_per_μm_eV": 7.9, "direct_absorption_at_589_nm_per_μm": 0, "efficiency_of_an_ideal_solar_cell_0.5_μm_thick_by_direct_absorption_percent": 0.0}, "structure": {"cell": {"a": 7.331, "b": 11.161, "c": 11.934, "beta": 120.31}, "sites": [["Y", "4e", 0.0942, 0.2293, 0.1887], ["Y", "4e", 0.2444, 0.0318, 0.9817], ["Y", "4e", 0.3051, 0.098, 0.5039], ["Si", "4e", 0.2143, 0.5378, 0.2083], ["Si", "4e", 0.2165, 0.5862, 0.7407], ["Si", "4e", 0.3781, 0.7452, 0.1112], ["O", "4e", 0.0064, 0.6045, 0.1924], ["O", "4e", 0.011, 0.144, 0.8032], ["O", "4e", 0.1513, 0.0246, 0.1379], ["O", "4e", 0.1546, 0.0885, 0.6295], ["O", "4e", 0.2139, 0.6807, 0.4835], ["O", "4e", 0.3035, 0.6093, 0.1234], ["O", "4e", 0.3501, 0.55, 0.8918], ["O", "4e", 0.3875, 0.6772, 0.7317], ["O", "4e", 0.3957, 0.5218, 0.361], ["O", "4e", 0.3965, 0.2274, 0.3798], ["F", "4e", 0.2554, 0.2153, 0.0602]], "relaxed_in": "r²SCAN", "starting_structure": "a measured one from the Crystallography Open Database"}, "ground_state": {"method": "r²SCAN", "program": "dft", "energy_above_hull_meV_per_atom": 0, "magnetic_order": "none"}, "notes_on_the_results": {"notes": ["Every transition is moved up by 1.12 eV, which makes the least direct gap 7.07 eV, as in HSE06. That is also its band gap, to within 0.02 eV.", "The transition across r²SCAN's least direct gap, at Γ, is weak: its Kane energy 2|p|²/m is 0.10 eV, as a mean over polarisations. The first transition at that point whose mean Kane energy is 1 eV or more lies 0.83 eV higher.", "Direct absorption that is under 1 per μm, but can still matter in a thick piece, begins at the least direct gap of 7.07 eV.", "Some polarisation reaches 1 per μm at 7.38 eV, and at 7.59 eV all of them do, a spread of 0.21 eV. The first polarisation lies along b and the last at 17° from c, 90° apart.", "Up to 14 eV, the mean ε₂, smoothed, has a peak of 4.2 at 11.2 eV."]}, "run_times": {"this_property": ["HSE06 single point with band energies (68 atoms, 8 k-points, bands at 4 k-points): 60 s on 32 vCPUs (AMD EPYC).", "r²SCAN single point with independent-particle optics, 2 runs (68 atoms, 24 k-points): 43 s (1 k-point for the optics, 191 empty bands) and 30 min (260 empty bands) on 16 vCPUs (AMD EPYC).", "Together these used 8.7 vCPU-hours."]}}